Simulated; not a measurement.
{"material": "amorphous Si₅₃Mg₃₂Al₁₅ oxide", "family": "silicate, aluminate and oxynitride glasses", "design": {"Al": 15, "Mg": 32, "Sr": 0, "La": 0, "Y": 0, "Sc": 0, "Ta": 0, "Ti": 0, "nitrogen": 0}, "nominal_atomic_percent": {"Si": 20.34, "Mg": 12.28, "Al": 5.76, "O": 61.61}, "method": "A learned potential (a NEP fitted to r²SCAN) cooled 16 melts of about 400 atoms from 3858 K at 7 K/ps in LAMMPS. Anions were kept from pairing in the melts, and any percentage of N in the name is of the anions. The densities and neighbours are the potential's, at 300 K, over the 16 that stayed amorphous. The mean coordination counts the anions around a cation, which lie within 2.4 Å of Al, 2.7 Å of Mg and 2.1 Å of Si. The neighbours are counted in the same way. The rest are means over small cells, which the potential quenched faster. r²SCAN in the DFT code relaxed the atoms without spin, in a cell whose volume the potential had set, and HSE06 was run on the result. A gap lies between a cell's highest filled and lowest empty levels at Γ, so tail and defect states count. The formation energy is from the elements' crystals and O₂ and N₂ molecules, with no correction. The quench is many orders of magnitude faster than any real melt's, and the glass has no hydrogen or pores, so a deposited film may be denser or lighter. This composition may crystallise or unmix when it is really melted.", "check_against_measurements": {"summary": "This method's density was compared with 56 measurements on bulk silicate, aluminate and oxynitride glasses, of which 23 were new after the potential's last refit. It was 4% low on average and 11% low at worst, in the only glass with Ta, and a change between two glasses was off by 3.7% (root mean square). Only one glass had Ti, and every one with nitrogen also had Mg, Sr, Sc, Y or La. The number density is the same quantity over the known mean mass, so it has the same errors. No deposited film was compared, and nor was any gap, formation energy or coordination number.", "properties": {"density": {"bar": "met", "least_change_taken_as_resolved": "8%"}, "number density": {"bar": "met", "least_change_taken_as_resolved": "8%"}}}, "density_g_per_cm3": {"mean": 2.536, "standard_error": 0.007}, "atoms_per_nm3": {"mean": 75.929, "standard_error": 0.214}, "mean_coordination": {"mean": 4.275, "standard_error": 0.007}, "formation_energy_ev_per_atom": {"mean": -2.941, "standard_error": 0.003}, "r2scan_gap_ev": {"mean": 4.392, "standard_error": 0.076}, "hse06_gap_ev": {"mean": 5.499, "standard_error": 0.078}, "each_glass_density_g_per_cm3": [2.518, 2.541, 2.518, 2.54, 2.517, 2.531, 2.531, 2.509, 2.554, 2.552, 2.562, 2.494, 2.59, 2.525, 2.498, 2.59], "neighbours": {"Al": {"O": {"number": 4.149, "distance_angstrom": 1.784}}, "Mg": {"O": {"number": 4.785, "distance_angstrom": 2.095}}, "Si": {"O": {"number": 4.002, "distance_angstrom": 1.631}}}, "small_cells": {"asked": 6, "relaxed": 6, "with_hse06": 6, "whose_relaxation_ended_early": 0, "with_crystalline_order": 0}, "run_times": ["a learned potential's quench at 7 K/ps in LAMMPS, 4 melts to a run, 4 runs (399 to 401 atoms): 3,606 to 3,972 s each on 4 vCPUs (AMD EPYC).", "a learned potential's quench of 6 small cells in LAMMPS (78 atoms): 315 s on 4 vCPUs (AMD EPYC).", "r²SCAN relaxation, 6 runs (78 to 81 atoms): 30 to 50 s each on 16 vCPUs (Intel Xeon).", "r²SCAN single point, 6 runs (78 to 81 atoms): 8 to 13 s each on 16 vCPUs (Intel Xeon).", "HSE06 single point, 6 runs (78 to 81 atoms): 18 to 32 s each on 16 vCPUs (Intel Xeon)."]}